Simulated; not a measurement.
{"material": "amorphous Sb₅₄Ge₁₅Se₃₁", "nominal_atomic_percent": {"Ge": 15.0, "Sb": 54.0, "Se": 31.0}, "how_its_cells_were_made": "A learned potential (a NEP) cooled 6 melts of about 100 atoms (starting temperature 1200 K) at 0.7 K/ps, under 0.3 GPa, and another, PET-MAD, annealed them. VASP, in r²SCAN+rVV10 without spin, then relaxed each glass's atoms and volume at 0 K. The melts were cooled under a load, which was chosen to bring six trial glasses near their measured densities. So fast a quench leaves more disorder than a real glass has, and the composition may really crystallise or unmix.", "cell": "Number 4 of 6. One cell's values scatter about the glass's.", "atoms_in_the_cell": {"Ge": 15, "Sb": 54, "Se": 31}, "structure": {"method": "A learned potential's quench, last relaxed in r²SCAN+rVV10 by our DFT code.", "cubic_cell_side_angstrom": 14.372, "positions_angstrom": {"Ge": [[12.62, 10.56, 0.33], [13.39, 5.14, 3.72], [8.99, 9.98, 0.09], [1.66, 13.3, 8.77], [10.39, 10.75, 11.39], [3.37, 3.21, 1.61], [5.99, 6.84, 2.43], [11.78, 6.9, 4.4], [7.3, 11.29, 5.01], [13.87, 10.76, 8.47], [5.55, 8.89, 14.01], [0.15, 11.82, 1.54], [12.97, 3.69, 5.66], [8.24, 0.64, 12.04], [14.37, 8.29, 2.63]], "Sb": [[9.81, 10.69, 7.64], [1.0, 7.71, 6.85], [4.07, 12.18, 0.98], [1.11, 7.98, 13.31], [6.39, 5.81, 10.37], [13.51, 0.68, 13.92], [6.98, 7.65, 6.47], [9.69, 14.32, 0.65], [3.67, 12.72, 4.61], [5.68, 14.09, 13.82], [10.89, 0.95, 3.06], [4.7, 13.83, 7.04], [4.6, 7.32, 4.88], [13.7, 1.21, 2.39], [2.49, 5.44, 10.63], [4.03, 10.74, 12.8], [4.91, 3.52, 12.21], [13.17, 4.25, 1.28], [5.18, 12.31, 10.63], [9.48, 4.23, 10.6], [2.39, 3.68, 5.29], [5.14, 4.46, 5.09], [1.19, 10.71, 12.22], [10.3, 3.63, 6.19], [2.9, 14.02, 11.1], [13.64, 5.28, 7.75], [0.58, 3.0, 12.83], [8.92, 6.81, 9.32], [9.24, 7.45, 13.58], [3.47, 11.31, 8.32], [1.92, 3.23, 8.88], [4.38, 1.84, 9.82], [4.62, 8.01, 9.68], [9.55, 6.95, 2.85], [11.43, 1.21, 7.47], [12.75, 4.85, 12.37], [11.11, 6.46, 6.98], [1.47, 9.38, 9.62], [8.2, 2.66, 8.5], [0.0, 6.86, 10.89], [3.3, 6.3, 7.79], [11.05, 2.14, 13.64], [8.97, 3.11, 3.55], [0.01, 1.67, 10.34], [2.3, 10.22, 5.79], [7.3, 1.53, 1.1], [12.27, 3.57, 9.71], [10.78, 8.07, 11.2], [9.7, 14.05, 5.5], [12.97, 7.89, 0.31], [3.52, 1.58, 13.82], [1.59, 5.08, 0.94], [6.15, 0.11, 3.39], [1.46, 6.21, 3.73]], "Se": [[10.29, 12.34, 9.64], [4.18, 7.39, 0.82], [6.08, 9.57, 8.18], [0.19, 11.56, 6.32], [10.11, 4.69, 1.64], [5.18, 10.58, 4.33], [2.73, 1.86, 3.48], [12.93, 9.0, 4.39], [6.99, 7.99, 12.32], [10.6, 10.79, 1.65], [13.61, 1.42, 6.01], [6.91, 10.03, 1.28], [8.24, 5.71, 4.7], [8.54, 9.25, 5.04], [13.67, 13.01, 3.37], [7.16, 0.54, 9.84], [2.22, 0.47, 7.0], [7.53, 3.06, 12.62], [6.9, 1.65, 5.29], [12.42, 11.54, 12.52], [10.59, 1.07, 11.32], [12.04, 9.17, 8.21], [1.6, 10.04, 2.26], [8.09, 12.67, 3.23], [7.49, 12.45, 7.04], [11.18, 11.93, 5.78], [5.48, 4.28, 2.42], [13.67, 13.05, 9.3], [1.77, 13.32, 0.47], [8.53, 11.48, 12.67], [6.16, 4.26, 8.17]]}}, "density": {"method": "The volume that VASP's r²SCAN+rVV10 gave after the learned potential's quench.", "known_error": "It was about 4% under the measured density in 32 chalcogenide glasses and films.", "g_per_cm3": 5.66}, "thermal_conductivity": {"method": "Calculated by the harmonic theory of Allen and Feldman, in r²SCAN+rVV10 without spin, by our plane-wave PAW DFT code. That relaxed the cell's atoms again at its volume, to 0.003 eV/Å, and found its force constants by perturbation theory, at 300 eV and Γ. They were interpolated to 4×4×4 wavevectors. The long-ranged forces of the Born charges are left out in this cell, where the filled and empty levels at that k-point, which may be a defect's, lie within 0.5 eV, and the levels there are smeared by 0.05 eV. A mode's diffusivity sums its couplings to the others by the heat flux, and we gave that sum's delta function a Gaussian's standard deviation of 0.34 meV, which is four spacings of the lower half of the modes. The modes have Bose–Einstein statistics, and the structure is frozen at every temperature. Anharmonicity, the long free paths of sound waves, any electrons' heat and a film's interfaces are left out.", "known_error": "It usually reads low, and it failed its check on changes. For about 35 chalcogenide glasses and films at room temperature, it gave a median of about 0.75 of the measured value, and 0.6 to 1.15 for eight in ten. Most bulk selenides read about 0.7, as did Ge₂Sb₂Te₅, the best-measured film, while one laboratory's films and two Te-rich glasses mostly read high. It followed the changes among bulk Ge–Ga–Se glasses, but among like tellurides it did worse than assuming none. Other temperatures are unchecked, and many such glasses soften or crystallise below 600 K.", "at_300_k_w_per_m_k": 0.172, "along_x_y_and_z_at_300_k_w_per_m_k": [0.181, 0.168, 0.166], "by_temperature_w_per_m_k": {"100 K": 0.159, "150 K": 0.167, "200 K": 0.169, "250 K": 0.171, "300 K": 0.172, "400 K": 0.172, "500 K": 0.173, "600 K": 0.173}}, "run_times": ["r²SCAN+rVV10 relaxation, perturbation theory and Allen–Feldman sums in our DFT code (100 atoms): 811 s on 16 vCPUs (AMD EPYC)."]}